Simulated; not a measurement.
{"formula": "Cu5O4(PO4)2", "space_group": "P2_1/c", "property": "magnetic ground state among collinear orders", "method": {"name": "r²SCAN", "program": "dft", "known_error": "On oxides and halides that come out as metals without a U in our tests, it told rightly whether a magnet has a net moment or is an antiferromagnet in 25 of 44, and gave moments to 32 of 38 that have no magnetic order. Its competing phases and elements may have used any of our builds. Put on one zero, their energies agreed within 0.13 meV per atom in nine of ten, but about one magnetic run in fifty ended in another state."}, "notes": ["The moments are spins alone, and a site's is that within a sphere whose radius is about 0.4 of its atom's shortest bond.", "A label such as Cu2 counts that element's sites, in the structure's order.", "The polarisation is averaged over about 0.1 eV.", "Without a U, r²SCAN can turn an insulating oxide or halide with moments into a metal.", "r²SCAN can give a metal moments that are too large, or that the real one lacks, and can choose the wrong order."], "caution": "Some of these results are doubtful; see the notes after them.", "structure": {"cell": {"a": 4.548, "b": 10.19, "c": 8.76, "beta": 92.48}, "sites": [["Cu", "2a", 0, 0, 0], ["Cu", "4e", 0.0308, 0.2367, 0.3665], ["Cu", "4e", 0.0492, 0.5693, 0.864], ["P", "4e", 0.4858, 0.6937, 0.3885], ["O", "4e", 0.135, 0.0868, 0.8299], ["O", "4e", 0.1427, 0.578, 0.0729], ["O", "4e", 0.262, 0.7161, 0.7921], ["O", "4e", 0.3022, 0.6184, 0.5026], ["O", "4e", 0.3295, 0.2051, 0.518], ["O", "4e", 0.3258, 0.1133, 0.2118]], "relaxed_in": "r²SCAN", "starting_structure": "a calculated one from the Materials Project"}, "values": {"magnetic_order": "ferromagnetic", "kind_of_order_is_decided_in_this_method": false, "net_moment_μB_per_formula_unit": 1.0, "magnetisation_T": 0.058, "site_moments_μB": {"Cu2": 0.31, "O1": 0.08, "O2": 0.05}, "spin_polarisation_at_fermi_level_percent": 80, "whole_band_gap_of_the_insulating_spin_eV": 0.4, "list_of_orders": [{"order": "parallel spins", "energy_meV_per_magnetic_atom": 0}, {"order": "spins opposed in all of the Cu2–Cu2 pairs at 4.39 Å, all at 4.55 Å and none at 5.37 Å", "energy_meV_per_magnetic_atom": 1.2}, {"order": "spins opposed in none of the Cu2–Cu2 pairs at 4.39 Å, none at 4.55 Å and all at 5.37 Å", "energy_meV_per_magnetic_atom": 4.5}, {"order": "spins opposed in all of the Cu2–Cu2 pairs at 4.39 Å, all at 4.55 Å and all at 5.37 Å", "energy_meV_per_magnetic_atom": 6.5}]}, "ground_state": {"method": "r²SCAN", "program": "dft", "energy_above_hull_meV_per_atom": 111}, "notes_on_the_results": {"notes": ["By their coarse meshes of k-points, the list's energies can be several meV off.", "Another structure of this formula, one from the Materials Project in space group P-1, lies 19 meV per atom below the crystal.", "The magnetic order is undecided, since the lowest states are too close to rank with confidence. One of them has opposed spins and no net moment, and the values are for another.", "This is the lowest state found from 11 collinear starts. The list's distances and energies, per magnetic atom, are from rougher runs with fewer k-points, on the structure relaxed from parallel spins. With the full k-points, and relaxed only where that promised a gain, the best other state lies 0.8 meV per magnetic atom higher. The list leaves out further states, from +22 up. The atoms that count as magnetic here are 2/5 of the Cu.", "It is a half-metal, with its gap in the minority spin. The polarisation's average reaches an edge of that gap, so the polarisation isn't a half-metal's 100% in the other spin, and the crystal may only be near one."]}}